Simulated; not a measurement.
{"formula": "Lu(SeO3)Cl", "space_group": "Pnma", "property": "large polarons", "method": {"name": "r²SCAN, by Fröhlich's model and Feynman's solution of it, from the band masses, the Born charges and the vibrations at Γ", "program": "dft", "known_error": "In our tests on six simple semiconductors and halides, the electrons' coupling lay within 20% of the value that follows from measurements in five (listed by Devreese, arXiv:cond-mat/0004497) and was half of it in CuCl (whose measured phonon we took from memory), and holes, edges of d or f bands and compounds of Pb, Bi or Po weren't tested."}, "notes": ["Spin–orbit coupling is left out. Where an edge is made of the levels of Se, other than s levels, it can change that carrier's mass severalfold, and the other values change with the mass.", "Masses are in electron masses, at the polar phonons' energy from each band edge, and α is the Fröhlich coupling. The model leaves out short-range forces, which can trap a carrier whatever its α.", "Here k is in the reciprocal vectors of the cell that is given.", "The remaining notes are on the crystal's structure and ground state.", "The gap in r²SCAN is typically 20 to 30% too narrow, by our tests."], "values": {"electron_frohlich_coupling": null, "electron_polaron_binding_meV": null, "electron_polaron_mass_m_e": null, "hole_frohlich_coupling": 6.73, "hole_polaron_binding_meV": null, "hole_polaron_mass_m_e": null, "mean_longitudinal_polar_phonon_meV": 43}, "structure": {"cell": {"a": 7.217, "b": 6.826, "c": 8.655}, "sites": [["Lu", "4c", 0.1006, 0.25, 0.0395], ["Se", "4c", 0.2103, 0.25, 0.6345], ["Cl", "4c", 0.4314, 0.25, 0.1863], ["O", "4c", 0.2514, 0.25, 0.8247], ["O", "8d", 0.139, 0.5716, 0.0696]], "relaxed_in": "r²SCAN", "starting_structure": "a calculated one from the Materials Project"}, "ground_state": {"method": "r²SCAN", "program": "dft", "energy_above_hull_meV_per_atom": 0, "magnetic_order": "none"}, "notes_on_the_results": {"notes": ["ε∞ is 3.27 and ε₀ is 8.39, and 1/ε∞ − 1/ε₀, as a mean over directions, is 0.186. The longitudinal polar modes that screen most lie between 14 and 99 meV. One mean stands for them only roughly.", "Electrons, at a point near k = (0, 0.26, 0.17): the conductivity mass is 4.0, and α uses ⟨√m⟩² = 5.4. Summed over the polar modes, α is 8.12, and with a mean phonon of 44 meV the length √(ħ/2mω) is 4.0 Å. The polaron is bound by 431 meV, and its mass is 250. With the band's anisotropy, the coupling adds to the polaron's mass, to first order, as α = 11.24 would in a round band. By direction and band, the masses run from about 1.7 to 33 or more, so one mass stands for them only roughly. The polaron's binding and mass are unsure, since so strongly coupled a carrier may well trap itself and hop, which a large polaron's model doesn't describe. None of these numbers for the electrons counts as a value, since in some directions their band turns back short of the energy at which its mass is fitted, so that the fitted masses jump from one direction to the next.", "Holes, at the zone-boundary point k = (0.5, 0, 0): the conductivity mass is 3.1, and α uses ⟨√m⟩² = 3.7, over 2 bands. Summed over the polar modes, α is 6.73, and with a mean phonon of 44 meV the length √(ħ/2mω) is 4.9 Å. The polaron is bound by 336 meV, and its mass is 49. With the band's anisotropy, the coupling adds to the polaron's mass, to first order, as α = 7.84 would in a round band. The bands' mixing, which is left out, would make the polaron heavier. By direction and band, the masses run from about 1.2 to 10 or more, so one mass stands for them only roughly. The polaron's binding and mass count as no value, since so strongly coupled a carrier may well trap itself and hop, which a large polaron's model doesn't describe.", "Each band within 0.12 eV of an edge is calculated out to 0.4 Å⁻¹ from it, and interpolated smoothly between the calculated directions. The conductivity mass is from the carriers' mean squared speed in those bands, by Boltzmann's weights. Their kT is set to two fifths of the phonons' energy, so that a parabolic band's current would be carried at that energy.", "For the coupling and the range of masses, a band is taken as a parabola in each direction, which understates α and the polaron's mass where it flattens further out. Where it doesn't reach the phonons' energy, the parabola is fitted where it comes nearest to that, and is rough. In the coupling, a split-off band counts by its Boltzmann factor at 300 K, or is left out if it's over 0.04 eV away and flat in some direction. A polaron's mass is the conductivity mass times the factor that Feynman's whole solution gives for the ellipsoid that best fits its band."]}, "run_times": {"this_property": ["r²SCAN DFPT Γ-point phonons, permittivity and Born charges with their ground state (24 atoms, 24 k-points, further k-points of its own for the field's response): 88 s on 16 vCPUs (AMD EPYC).", "r²SCAN single point with band energies, 2 runs (24 atoms, 24 k-points): 18 s (bands at 56 k-points) and 28 s (bands at 204 k-points) on 16 vCPUs (AMD EPYC).", "r²SCAN single point with band energies (24 atoms, 24 k-points, bands at 1 k-point): 13 s on 4 vCPUs (AMD EPYC).", "Together these used 37 vCPU-minutes."]}}